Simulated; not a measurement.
{"formula": "TiS3", "space_group": "P2_1/m", "property": "the optical frequencies, with the atoms that move in each", "method": {"name": "lattice dynamics at Γ, starting from the crystal as relaxed in revPBE", "program": "our DFT code", "run_in": "revPBE", "as_run": ["Our DFT code calculated the vibrations at Γ by perturbation theory in revPBE, for the relaxed crystal."], "in_general": "The harmonic frequencies at the zone centre of the primitive cell are calculated in the ground state's own method and magnetic order, for a metal or an insulator. They leave out the longitudinal shift, anharmonicity and the rest of the zone, so they can't show that a crystal is stable. Against 15 or more crystals' measurements, r²SCAN's and HSE06's highest frequency was typically 2 or 3% off, more if soft. Our DFT code gives the force constants, or VASP the forces on displaced atoms, from which our own scripts take them. The scripts impose the crystal's symmetry and the acoustic sum rule, and find the modes."}, "notes": ["Our DFT code calculated the vibrations at Γ by perturbation theory in revPBE, for the relaxed crystal."], "caution": "Some of these results are doubtful; see the notes after them.", "structure": {"cell": {"a": 5.113, "b": 3.444, "c": 11.289, "beta": 90.5}, "sites": [["Ti", "2e", 0.2477, 0.25, 0.3813], ["S", "2e", -0.0444, 0.25, 0.7528], ["S", "2e", 0.5542, 0.25, 0.7528], ["S", "2e", 0.7493, 0.25, 0.4612]], "relaxed_in": "revPBE", "starting_structure": "a measured one from the Crystallography Open Database"}, "values": {"lowest_optical_vibration_at_Γ_in_cm⁻¹": 69, "highest_vibration_at_Γ_without_the_longitudinal_shift_in_cm⁻¹": 550}, "notes_on_the_results": {"notes": ["Optical vibrations at Γ in cm⁻¹, each with the element that has the largest share of its kinetic energy: 69 (88% S), 71 (100% S), 79 (100% S), 87 (93% S), 103 (62% S), 104 (71% S), 150 (73% S), 181 (97% S), 198 (100% S), 198 (95% S), 244 (66% Ti), 246 (67% Ti), 253 (98% S), 281 (87% S), 285 (52% S), 285 (80% S), 304 (57% Ti), 345 (51% Ti), 379 (51% Ti), 549 (98% S), 550 (98% S). In a polar crystal these are the transverse frequencies.", "Each element's frequency in cm⁻¹, if one of its atoms moved in every primitive cell, all in step, with the other atoms held, as a root mean square over sites and directions: Ti 246 and S 258. That leaves out the forces between an atom and its own copies, the nearest 3.4 Å away, so an atom that moved alone could be far faster. The root mean square of all the frequencies at Γ, with the three acoustic ones as zero, is 255 cm⁻¹."], "on_the_method": {"caveats": ["Its layers, chains or molecules are all but unbound in this functional, so its volume probably depends on where the relaxation stopped."]}}, "run_times": {"this_calculation": ["Our DFT code, revPBE DFPT Γ-point phonons with their ground state (8 atoms, 192 k-points): 40 s on 16 vCPUs (AMD EPYC)."]}}